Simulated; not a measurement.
{"material": "amorphous Si₇₃La₂₇ oxynitride with 73% N", "family": "silicate glasses and oxynitrides", "design": {"base": "Si", "second": "La", "second_percent": 27, "third": null, "third_percent": 0, "fourth": null, "fourth_percent": 0, "nitrogen": 73}, "nominal_atomic_percent": {"La": 11.41, "N": 42.15, "O": 15.59, "Si": 30.85}, "method": "The learned potential PET-MAD-S 1.6 cooled 6 melts of about 98 atoms (starting temperature 3600 to 4000 K) at 80 to 89 K/ps, with its pressure corrected to DFT's, to 45% of their starting temperature, and then to 300 K in a few ps. r²SCAN+rVV10 then relaxed each glass's atoms and volume at 0 K. Springs kept the hot anions from pairing. So fast a quench leaves more disorder than a real glass has, and the composition may really crystallise or unmix. VASP then calculated the cells in r²SCAN+rVV10 at one k-point, without spin. A cell counts as relaxed if no force is over 0.15 eV/Å. A learned potential proposes how the ions follow a strain or a field, and directions in which it slides are pinned. That can leave one cell's modulus a fifth too high. The moduli are Voigt's averages, an upper bound. Neighbours are counted within 1.32 times the cation's usual distance to its three nearest anions, and their means are over the cations. The mean bond length averages each kind of bond's median. The formation energy is from the elements' crystals and molecules, whose runs had their own cutoff and k-meshes, with no correction. The electrons' responses are plain r²SCAN's. The spectrum is of independent electrons on a finer mesh, with the empty bands raised by HSE06's shift. Tauc's line is fitted where α is 30,000 to 200,000 per cm, and no gap is given where it ends well below the cells' lowest transitions. The index is at 633 nm, from ε∞ in a finite field, with that spectrum's dispersion.", "check_against_measurements": {"summary": "Against measurements on dense films and bulk glasses of oxides and oxynitrides, this method's mean error, and its root-mean-square error in a change, were: density 1% low and 5% (45 cases); Young's modulus 18% low and 21% (29 cases); index 1% high and 3% (34 cases); dielectric constant κ 3% low and 37% (76 cases); Tauc gap 13% low and 23% (31 cases, and 1 with no value). Over amorphous materials of all sorts, they were 1% high and 2% for 50 bond lengths, and 1% high and 13% for 53 coordination numbers. No formation energy or thermal conductivity was compared.", "properties": {"density": {"bar": "met", "least_change_taken_as_resolved": "12%"}, "Young's modulus": {"bar": "missed, with an error in a change of 21% (23% among films), against a bar of 11% and 64% for predicting no change", "least_change_taken_as_resolved": "26%"}, "refractive index": {"bar": "missed, with an error in a change of 4.1% among films, against a bar of 3.5% and 19% for predicting no change", "least_change_taken_as_resolved": "7%"}, "dielectric constant κ": {"bar": "missed, with an error in a change of 37% (45% among films), against a bar of 15% and 90% for predicting no change", "least_change_taken_as_resolved": "45%"}, "Tauc gap": {"bar": "missed, with an error in a change of 23%, against a bar of 9% and 39% for predicting no change", "least_change_taken_as_resolved": "26%"}, "mean bond length": {"bar": "missed, with an error in a change of 2.7% among films, against a bar of 2% and 22% for predicting no change", "least_change_taken_as_resolved": "4%"}, "mean coordination number": {"bar": "missed, with an error in a change of 13% (15% among films), against a bar of 10% and 69% for predicting no change", "least_change_taken_as_resolved": "17%"}}}, "density_g_per_cm3": {"mean": 4.234, "standard_error": 0.027, "cells": 6}, "youngs_modulus_gpa": {"mean": 152.214, "standard_error": 8.123, "cells": 6}, "refractive_index": {"mean": 2.089, "standard_error": 0.007, "cells": 4}, "static_dielectric_constant": {"mean": 13.291, "standard_error": 0.467, "cells": 4}, "tauc_gap_ev": {"mean": 4.139, "standard_error": 0.109, "cells": 4}, "mean_coordination": {"mean": 4.774, "standard_error": 0.035, "cells": 6}, "mean_bond_length_angstrom": {"mean": 2.065, "standard_error": 0.006, "cells": 6}, "formation_energy_ev_per_atom": {"mean": -1.818, "standard_error": 0.019, "cells": 6}, "reuss_lower_bound_on_youngs_modulus_gpa": 142.47, "neighbours": {"La": {"N": {"number": 4.522, "median_distance_angstrom": 2.657}, "O": {"number": 2.388, "median_distance_angstrom": 2.502}}, "N": {"La": {"number": 1.227, "median_distance_angstrom": 2.657}, "Si": {"number": 2.405, "median_distance_angstrom": 1.733}}, "O": {"La": {"number": 1.739, "median_distance_angstrom": 2.502}, "Si": {"number": 1.38, "median_distance_angstrom": 1.654}}, "Si": {"N": {"number": 3.282, "median_distance_angstrom": 1.733}, "O": {"number": 0.702, "median_distance_angstrom": 1.654}}}, "spectrum": {"note": "Near and below the gap it includes the defect states that so fast a quench leaves.", "photon_energy_ev": [3.1, 3.6, 4.1, 4.6, 5.1, 5.6, 6.1, 6.6, 7.1], "epsilon_2": [0.0, 0.01, 0.073, 0.279, 0.804, 1.675, 2.386, 2.89, 3.373]}, "notes_on_the_results": {"remarks": ["HSE06's highest filled and lowest empty levels at Γ, which may be a defect's, lie 3.76, 3.30, 3.38, 3.73 eV apart in the cells. It puts the six levels on each side of the gap 1.00 eV further apart, on average, than r²SCAN does.", "Tauc's line is fitted to the cells' mean r²SCAN spectrum of independent electrons, raised by that much, where α is 30,000 to 200,000 cm⁻¹. α first reaches 10,000 cm⁻¹ at 4.25 eV and 100,000 cm⁻¹ at 5.20 eV.", "The cells' own indices are 2.094, 2.085, 2.072, 2.104, and those cells' mean density is 4.238 g/cm³."]}, "run_times": ["melt and quench on the learned potential PET-MAD-S 1.6 (with VASP's single points, to correct its pressure), 6 runs (97 to 102 atoms): 4,301 to 6,828 s each on 4 vCPUs (AMD EPYC, Intel Xeon).", "r²SCAN+rVV10 relaxation in VASP, 6 runs (97 to 102 atoms): 386 to 1,906 s each on 16 vCPUs (AMD EPYC).", "r²SCAN response to a field in VASP, 4 runs (97 atoms): 1,183 to 2,634 s each on 16 vCPUs (AMD EPYC, Intel Xeon).", "r²SCAN+rVV10 force constants in VASP, 4 runs (97 atoms): 827 to 1,343 s each on 16 vCPUs (AMD EPYC).", "r²SCAN+rVV10 elastic constants in VASP, 6 runs (97 to 102 atoms): 860 to 2,378 s each on 16 vCPUs (AMD EPYC, Intel Xeon).", "HSE06 levels in VASP, 4 runs (97 atoms): 219 to 263 s each on 16 vCPUs (AMD EPYC).", "r²SCAN optical spectrum in VASP, 4 runs (97 atoms): 861 to 1,294 s each on 16 vCPUs (AMD EPYC)."]}